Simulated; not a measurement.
{"formula": "SrCo2Al3", "space_group": "Cmcm", "property": "plasma frequency and Fermi velocity", "method": {"name": "r²SCAN", "program": "The DFT code and BoltzTraP2 26.3.1", "known_error": "In our tests on 28 metals, its plasma frequencies missed the measured ones by 13% in the median and were mostly too high, most of all in the magnets Fe and FeSn, at 1.7 and 2.6 times the measured."}, "notes": ["BoltzTraP2 interpolated the bands from 1568 irreducible k-points. The sums over the Fermi surface are at 300 K, without spin–orbit coupling. The plasma frequency is Drude's, unscreened. All electrons are taken to have one mean free path λ, which isn't calculated. Correlations that make electrons heavier are left out.", "These are the figures of the magnetic order that is given, and can change much with that order.", "The remaining notes are on the crystal's structure and ground state.", "r²SCAN puts the magnetic metals Cr, Fe and Co too low in energy beside many of their compounds, so one that has been made can seem unstable, most of all where that element is among its competing phases.", "r²SCAN can give a metal moments that are too large, or that the real one lacks, and can choose the wrong order."], "caution": "The crystal's structure or ground state is in some doubt; see the notes after the results.", "values": {"plasma_frequency_eV": 1.85, "rms_fermi_velocity_1e5_m_per_s": 2.02, "resistivity_times_mean_free_path_1e-16_ohm_m2": 33.0, "lowest_plasma_frequency_eV": 1.46, "highest_plasma_frequency_eV": 2.4, "resistivity_times_mean_free_path_along_best_axis_1e-16_ohm_m2": 21.4, "resistivity_times_mean_free_path_along_worst_axis_1e-16_ohm_m2": 46.6}, "structure": {"cell": {"a": 10.405, "b": 8.058, "c": 5.003}, "sites": [["Sr", "4c", 0, 0.1543, 0.25], ["Co", "8e", 0.2985, 0, 0], ["Al", "4c", 0, 0.5626, 0.25], ["Al", "8g", 0.2012, 0.7706, 0.25]], "relaxed_in": "r²SCAN", "starting_structure": "a calculated one from the Alexandria database"}, "ground_state": {"method": "r²SCAN", "program": "dft", "energy_above_hull_meV_per_atom": 121, "magnetic_order": "antiferromagnetic"}, "notes_on_the_results": {"notes": ["The plasma frequency is 2.40 eV along b, 1.53 along c and 1.46 along a, with a root mean square of 1.85. On their own k-mesh, these sums have 0.56 states per eV and atom at the Fermi level.", "The resistivity times λ is 21.4 × 10⁻¹⁶ Ω m² along b, 44.0 along c and 46.6 along a, with a harmonic mean of 33.0.", "The remaining notes are on the crystal's structure and ground state.", "Against the structure on which the magnetic orders were first compared, the lowest one's relaxation strains the crystal by up to 2.6% and shifts atoms by up to 0.04 Å."]}, "run_times": {"this_property": ["r²SCAN single point with band energies, 14 runs (24 atoms, 216 k-points, spin-polarised): from 46 s (bands at 314 k-points) to 2.8 min (bands at 320 k-points) on 16 vCPUs, summing to 22 min.", "BoltzTraP2, band interpolation and Boltzmann transport, 5 runs (24 atoms, 20 bands): from 4 s (45 irreducible k-points) to 17 s (1,568 irreducible k-points) on 4 vCPUs (AMD EPYC), summing to 35 s.", "Together these used 6.0 vCPU-hours."]}}